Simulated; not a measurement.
{"fragment": "cyclo[CH2CH2CH2CHCHCH]", "formula": "C6H9", "face": "Rh(211)", "about": "Part of a network of reactions for the thermal atomic layer deposition of Rh on itself. The slab was cut from the crystal at rev-vdW-DF2's lattice (a = 3.811 Å), and is 8.4 Å thick, with its lowest 50% of atoms held. It has (111) terraces three atoms wide, between (100) steps. In rev-vdW-DF2's tests of this slab with Cl, CO and an adatom, a finer k-mesh than the energies' moved an energy of adsorption by up to 0.02 eV (1.3%), a wider cell (where the site was the same) by 0.006 eV (0.4%), and more held layers by 0.03 eV (1.7%), where the percentages are of those energies' mean size. The clean slab has no moment in rev-vdW-DF2, but r²SCAN+rVV10 has a magnetic state that is 2 meV an atom lower, which isn't used.", "method": "Plane-wave PAW DFT. rev-vdW-DF2 made the structures and vibrations, from starts that learned potentials proposed, and r²SCAN+rVV10, optB88-vdW and RPBE are single points on those structures. optB88-vdW is close kin to rev-vdW-DF2, so their agreement shows little, and RPBE has no dispersion, so it binds large fragments too weakly. A star marks what is adsorbed. Each fragment is alone in its cell on a clean face, where a film that grows is crowded and rough. Energies are electronic, with no zero-point energy unless they say so. The slab is Rh72, with its lowest 36 atoms held, in a cell of 1.07 nm² by 25 Å, with a dipole correction. Its k-mesh is 2×2 shifted for structures and 3×3 for energies, which are extrapolated from a Gaussian smearing of 0.2 eV. Each energy had a search for lower electronic states. rev-vdW-DF2's also tested for a magnet, and the other methods have spin only where it found one. Free molecules and solids were relaxed in rev-vdW-DF2 too, in cells and meshes of their own, and each method has one cutoff for them and the slab. Atoms count as bonded within 1.22 times the sum of their covalent radii plus 0.1 Å, and hollows of different stacking aren't told apart. Wavenumbers are with the slab held still, so by the reduced mass the stretch of a bond to one of its atoms is too low, by up to about half where that atom is much the lighter.", "search": "The learned potential PET-MAD relaxed 112 starts, which were made by docking it at random sites. It then tried 96 changes to the lowest. Another learned potential relaxed 144 more starts. DFT relaxed 5 of the proposed structures.", "known_errors": ["Against 9 binding energies of H, O and small molecules on Ru, Rh and Ir, derived from measurements, the mean absolute error was 0.33 eV (29% of the mean size) in rev-vdW-DF2, 0.49 (43%) in r²SCAN+rVV10, 0.33 (29%) in optB88-vdW and 0.29 (25%) in RPBE. In rev-vdW-DF2, all of them were too strong. RPBE's error is mostly that of NH₃ and two alkanes, which it binds too weakly or not at all. In rev-vdW-DF2, 7 differences between them of over 0.2 eV (0.61 on average) were 25% off, and 100% had the right sign. So rev-vdW-DF2 missed our pass mark (0.2 eV and 25%, with differences under 50% off and 85% right in sign). Trends between faces are barely tested. No measured case had a halogen, a precursor or a large ligand, or was on Mo or a compound.", "A random 75 early fragments were searched again, about three times as hard and from another seed. In rev-vdW-DF2 that found a state over 0.1 eV lower (3% of a mean formation energy) in 6 of them, by at most 0.8 eV. The larger ones among them had had about 50 to 65 starts on PET-MAD, where later ones have 112."], "first_starts_that_became_something_else_on_PET-MAD": {"cyclo[CH(CH)CH2CH2CH2CH]*": 2, "[CH]1[CH]2[CH2][CH2][CH2][CH]12*": 1}, "formation_energy_eV": {"reaction": "6 CH4(g) → cyclo[CH2CH2CH2CHCHCH]* + 7.5 H2(g)", "rev-vdW-DF2": 3.4, "r²SCAN+rVV10": 3.82, "optB88-vdW": 3.38, "RPBE": 5.45, "range": "2.07 eV, 52% of their mean size (0.44 eV without RPBE)", "signs": "agree"}, "in_rev-vdW-DF2": {"bonded": "C to 2 Rh; C to 1 Rh (×2)", "bonds_to_the_slab_Å": {"C1–Rh(s)": [2.42, 2.45], "C3–Rh(s)": [2.11], "C14–Rh(s)": [2.11]}, "own_bonds_Å": {"C1–C3": 1.44, "C3–C5": 1.52, "C5–C8": 1.53, "C8–C11": 1.53, "C1–C14": 1.44, "C11–C14": 1.52}, "bader_charge_e": -0.05, "bader_charges_e": {"C1": -0.11, "C3": -0.09, "C5": 0.05, "C8": 0.04, "C11": 0.05, "C14": -0.09}, "work_function_eV": {"clean": 5.15, "with_it": 4.4}, "d_band_centre_of_the_bonded_atoms_when_clean_eV": -1.59, "largest_move_of_a_slab_atom_Å": 0.06, "wavenumbers_cm-1": "43 56 68 168 186 296 312 397 448 507 526 657 786 793 803 819 889 891 909 987 1009 1043 1065 1099 1117 1184 1224 1274 1302 1309 1336 1360 1386 1394 1416 1418 2722 2872 2876 2953 2954 2972 2989 2992 3053", "poses_and_their_eV_above_it_on_the_structures_mesh": [["C to 2 Rh; C to 1 Rh (×2)", 0.0], ["C to 2 Rh; C to 1 Rh (×2)", 0.02]], "structure_Å": "C1 0.00 0.00 1.94; H2 0.69 0.84 1.82; C3 -1.40 0.29 2.16; H4 -1.62 1.33 2.44; C5 -2.25 -0.75 2.86; H6 -3.31 -0.63 2.59; H7 -2.19 -0.55 3.95; C8 -1.78 -2.18 2.61; H9 -2.00 -2.45 1.54; H10 -2.36 -2.89 3.21; C11 -0.29 -2.35 2.86; H12 0.04 -3.37 2.58; H13 -0.10 -2.26 3.95; C14 0.56 -1.31 2.17; H15 1.63 -1.32 2.44; Rh(s) -1.52 0.32 0.06; Rh(s) 0.60 -1.40 0.06"}, "run_times": ["a search for a fragment's poses with the learned potential PET-MAD (87 atoms): 742 s on 16 vCPUs (AMD EPYC).", "relaxations with a learned potential, and not DFT (87 atoms): 20 s on one shared H100.", "rev-vdW-DF2 relaxation of a slab, 6 runs (72 to 87 atoms): 34 to 547 s each on 16 vCPUs (AMD EPYC, Intel Xeon).", "rev-vdW-DF2 single point on a slab, with a search for lower electronic states, 3 runs (72 to 87 atoms): 25 to 1,439 s each on 16 vCPUs (AMD EPYC, Intel Xeon).", "r²SCAN+rVV10 single point on a slab, with a search for lower electronic states, 2 runs (72 to 87 atoms): 122 to 343 s each on 16 vCPUs (AMD EPYC, Intel Xeon).", "optB88-vdW single point on a slab, with a search for lower electronic states, 2 runs (72 to 87 atoms): 38 to 58 s each on 16 vCPUs (AMD EPYC).", "RPBE single point on a slab, with a search for lower electronic states, 2 runs (72 to 87 atoms): 29 to 166 s each on 16 vCPUs (AMD EPYC, Intel Xeon).", "rev-vdW-DF2 force constants of an adsorbate by finite differences in the DFT code, 3 runs (87 atoms): 760 to 1,445 s each on 16 vCPUs (AMD EPYC, Intel Xeon)."]}